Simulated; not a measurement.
{"formula": "C18H30Br2N6O8", "space_group": "P-1", "property": "spin–orbit splittings at the band edges", "method": {"name": "r²SCAN with spin–orbit coupling", "program": "dft", "known_error": "In our tests on 11 semiconductors with no atom heavier than tellurium, r²SCAN's split-off energies were typically 5% under the measured ones (in Carrier and Wei, arXiv:cond-mat/0403409), while its gaps are usually too narrow, and its spin splittings have had only one test against measurement (Sakano et al., arXiv:1205.3005)."}, "notes": ["The bands, and so the gap, were made self-consistent with spin–orbit coupling, with no atom moved.", "The crystal has an inversion, which with time reversal keeps every level twofold, so no band's spins are split.", "Coordinates of k are in the reciprocal axes of the conventional cell.", "The remaining notes are on the crystal's structure and ground state.", "In a crystal of molecules, the gap in r²SCAN+rVV10 was typically 35 to 45% narrower than by G₀W₀ in our tests."], "values": {"r²SCAN_gap_without_the_coupling_eV": 2.11, "r²SCAN_gap_with_the_coupling_eV": 2.11, "valence_top_at": "zone-boundary point k = (0, 0.5, 0)", "conduction_bottom_at": "zone-boundary point k = (0, 0.5, 0)", "valence_spin_splitting_meV": 0, "valence_spin_splitting_coefficient_α_eV_Å": 0, "conduction_spin_splitting_meV": 0, "conduction_spin_splitting_coefficient_α_eV_Å": 0}, "structure": {"cell": {"a": 5.724, "b": 9.152, "c": 11.604, "alpha": 107.74, "beta": 92.79, "gamma": 98.63}, "sites": [["C", "2i", 0.0239, 0.0396, 0.2457], ["C", "2i", 0.0662, 0.0747, 0.047], ["C", "2i", 0.0794, 0.9347, 0.6471], ["C", "2i", 0.1007, 0.3769, 0.7703], ["C", "2i", 0.1897, 0.3659, 0.6497], ["C", "2i", 0.2154, 0.8084, 0.8192], ["C", "2i", 0.2563, 0.8432, 0.6247], ["C", "2i", 0.3234, 0.7793, 0.7132], ["C", "2i", 0.3612, 0.8205, 0.5068], ["H", "2i", 0.0183, 0.9864, 0.5817], ["H", "2i", 0.0817, 0.6863, 0.2462], ["H", "2i", 0.0607, 0.1751, 0.0159], ["H", "2i", 0.0959, 0.4982, 0.8202], ["H", "2i", 0.1624, 0.9694, 0.2238], ["H", "2i", 0.1368, 0.4606, 0.3841], ["H", "2i", 0.2063, 0.3282, 0.8251], ["H", "2i", 0.2507, 0.0646, 0.0656], ["H", "2i", 0.2613, 0.7642, 0.8925], ["H", "2i", 0.2772, 0.4216, 0.269], ["H", "2i", 0.3386, 0.5329, 0.1105], ["H", "2i", 0.3999, 0.3687, 0.0527], ["H", "2i", 0.3931, 0.3185, 0.4569], ["H", "2i", 0.4459, 0.2352, 0.6784], ["H", "2i", 0.4565, 0.7052, 0.7006], ["O", "2i", 0.1085, 0.426, 0.5783], ["O", "2i", 0.258, 0.4022, 0.3464], ["O", "2i", 0.2886, 0.8763, 0.4303], ["O", "2i", 0.3162, 0.4282, 0.1174], ["N", "2i", 0.0452, 0.8974, 0.8384], ["N", "2i", 0.3645, 0.2807, 0.6205], ["N", "2i", 0.4597, 0.2614, 0.5118], ["Br", "2i", 0.436, 0.7913, 0.1058]], "relaxed_in": "r²SCAN+rVV10", "starting_structure": "a measured one from the Crystallography Open Database"}, "ground_state": {"method": "r²SCAN+rVV10", "program": "dft", "energy_above_hull_meV_per_atom": 189, "magnetic_order": "none"}, "notes_on_the_results": {"notes": ["Without the coupling, neither edge is a threefold level that lies clear of the other bands, so no split-off energy is given.", "The remaining notes are on the crystal's structure and ground state.", "Its volume ends 7% smaller than in the measured structure from which it began. The calculation leaves out thermal and zero-point expansion."]}, "run_times": {"this_property": ["r²SCAN single point, 2 runs (64 atoms): 7 s (20 k-points) and 26 s (72 k-points) on 16 vCPUs (Intel Xeon).", "r²SCAN single point with band energies, 2 runs (64 atoms, 20 k-points): 19 s (bands at 8 k-points) and 21 s (bands at 82 k-points) on 16 vCPUs.", "r²SCAN+SOC single point with band energies (64 atoms, 20 k-points, with a search for the band edges over many further k-points): 45 s on 16 vCPUs (Intel Xeon).", "Together these used 31 vCPU-minutes."]}}